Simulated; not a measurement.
{"formula": "Mo6RuGa", "space_group": "Pm-3", "property": "electric field gradients and quadrupole couplings", "method": {"name": "r²SCAN", "program": "dft", "known_error": "In our tests on 74 crystals, none a known magnet or with a U, 83 quadrupole couplings lay typically 10% from the measured ones, but small ones can be far off, and in four salts with nearly degenerate d orbitals Fe's Mössbauer splittings were mostly 1.6 to 3 times too large."}, "notes": ["The gradients are for atoms at rest. Vzz is the tensor's principal value of largest size. A coupling is the size of eQVzz/h, for the isotope's tabulated quadrupole moment Q (Stone, IAEA, INDC(NDS)-0833, 2021).", "The gradients are those of the magnetic state, whose order, uneven filling of the orbitals or slight distortion can give a site a gradient or an asymmetry that the structure's symmetry forbids. Where it makes a site's atoms differ, the largest is given. An NQR line leaves out the hyperfine field of that order, which would split it.", "The remaining notes are on the crystal's structure and ground state.", "r²SCAN can give a metal moments that are too large, or that the real one lacks, and can choose the wrong order."], "caution": "The crystal's structure or ground state is in some doubt; see the notes after the results.", "values": {"sites": {"Mo": {"Vzz_1e21_V_per_m2": -6.41, "asymmetry": 0.71, "Vzz_axis": "along ⟨100⟩", "isotope": "95Mo", "quadrupole_coupling_size_MHz": 3.41, "highest_NQR_line_MHz": 0.945}, "Ru": {"Vzz_1e21_V_per_m2": 0.0}, "Ga": {"Vzz_1e21_V_per_m2": 0.0}}}, "structure": {"cell": {"a": 4.954}, "sites": [["Mo", "6f", 0.2514, 0, 0.5], ["Ru", "1a", 0, 0, 0], ["Ga", "1b", 0.5, 0.5, 0.5]], "relaxed_in": "r²SCAN", "starting_structure": "a calculated one, made by putting other elements into a structure from the Materials Project or the Crystallography Open Database and relaxing it with the learned potential PET-OMat"}, "ground_state": {"method": "r²SCAN", "program": "dft", "energy_above_hull_meV_per_atom": 80, "magnetic_order": "ferromagnetic"}, "notes_on_the_results": {"notes": ["By Löwdin's projections, Mo's d orbitals hold 5.28 electrons, and dxy + dx²−y² − (dxz + dyz)/2 − dz² is +0.04, with z along the axis of Vzz. These counts move charge from anions to cations, so they compare only between sites with like neighbours, and to about 0.03 electron. A positive imbalance makes Vzz more positive, but uneven p orbitals, which aren't counted, often outweigh it.", "The remaining notes are on the crystal's structure and ground state.", "The ground state leaves out spin–orbit coupling, which is strong on Ru, and can change or remove the moments, and with them the order and any gap."]}, "run_times": {"this_property": ["r²SCAN single point with electric field gradients, 2 runs (8 atoms, spin-polarised): 17 s (1,458 k-points) and 33 s (3,456 k-points) on 16 vCPUs (AMD EPYC).", "r²SCAN single point (8 atoms, 686 k-points, spin-polarised): 36 s on 4 vCPUs (AMD EPYC).", "Together these used 16 vCPU-minutes."]}}